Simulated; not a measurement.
{"formula": "Ba3Zr2O7", "space_group": "I4/mmm", "property": "point defect", "of": {"defect": "Al on Zr's site"}, "method": {"name": "r²SCAN supercell at one k-point, searched from several starting structures in PBEsol, corrected for its size, and set against HSE06's band edges", "program": "VASP 6.6.1, with our DFT code for the band edges and the permittivity, and pydefect 0.10.1 for the correction", "known_error": "Twenty-four acceptors' levels were 0.26 eV from measured ones on average, and mostly too deep, and localised holes were up to 0.8 eV too deep; formation energies were 0.5 eV off for Schottky and Frenkel pairs, nearly all in halides, and a like calculation of neutral oxygen vacancies was 0.8 eV off."}, "notes": ["Charges from +3 to −1 were calculated, in a supercell of 108 atoms whose images lie 12.6 Å apart. There, at one mean-value k-point, away from Γ, VASP relaxed 16 defect structures with PBEsol, and then, with r²SCAN, the best at each charge that the defect held. A relaxation stops, often at its first step in the second functional, once it is predicted to gain under 4 meV more in the first or 8 meV in the second, and that gain is counted. One that runs out of steps may have up to 50 meV left. The size correction (after Kumagai and Oba) uses a static permittivity of 24 to 45 by axis.", "The remaining notes are on the crystal's structure and ground state.", "The gap in r²SCAN is typically 20 to 30% too narrow, by our tests."], "caution": "Some of these results are doubtful; see the notes after them.", "structure": {"cell": {"a": 4.204, "c": 21.853}, "sites": [["Ba", "2a", 0, 0, 0], ["Ba", "4e", 0, 0, 0.186], ["Zr", "4e", 0, 0, 0.4027], ["O", "2b", 0, 0, 0.5], ["O", "4e", 0, 0, 0.307], ["O", "8g", 0, 0.5, 0.0962]], "relaxed_in": "r²SCAN", "starting_structure": "a calculated one from the Materials Project"}, "values": {"host_band_gap_eV": 4.68, "stable_charges": [1, 0, -1], "further_charges_may_be_stable": true, "transition_levels": [{"charges": "+1/0", "above_valence_band_eV": null, "below_conduction_band_eV": null}, {"charges": "0/-1", "above_valence_band_eV": 1.16, "below_conduction_band_eV": 3.52, "kind": "hole localised at the defect"}], "formation_energy_with_fermi_level_at_valence_band_top_eV": {"+1": 0.7, "0": 1.44, "-1": 2.6}, "formation_energy_with_fermi_level_in_mid_gap_eV": 0.25, "growth_for_these_energies": {"favours_the_defect": "most", "chemical_potentials_from_elements_at_0_K_eV": {"Al": -7.19, "Zr": -10.12}, "in_equilibrium_with": ["O₂ gas at 1000 K and 1 bar", "solid Ba₃Al₄O₉ (structure by analogy)", "solid Ba₄Al₂O₇ from the Materials Project"]}, "unpaired_electrons": {"+1": null, "0": 1, "-1": 0}, "capture_of_a_carrier": {"charge_before": 0, "captures": "electron", "zero_phonon_line_eV": 3.52, "relaxation_energy_eV": 1.12, "mean_phonon_energy_meV": 52, "huang_rhys_factor": 21.5, "classical_barrier_to_nonradiative_capture_eV": 1.29, "emission_peak_if_radiative_eV": 2.4, "emission_width_at_300_K_eV": 0.65}}, "ground_state": {"method": "r²SCAN", "program": "our DFT code", "energy_above_hull_meV_per_atom": 0, "magnetic_order": "none"}, "notes_on_the_results": {"notes": ["Aligned by the mean electrostatic potential, HSE06's valence-band top lies 0.72 eV below r²SCAN's, and its conduction-band bottom 0.28 eV above r²SCAN's, whose gap is 3.69 eV with the supercell's settings. Unless it is said below, a deep level stays put while those edges move, so its depth changes by that edge's shift.", "The level (+1/0) isn't settled, since if the localised hole comes out too deep, it comes out too near the valence band. The crossing (+1/−1) doesn't depend on that, and lies 0.95 eV above the valence-band top. At the level (0/−1) the hole is localised on a pair of O that were 2.84 Å apart. Its energy is taken from the orbital that it empties, in the distorted cell with that orbital filled, since r²SCAN would spread it out, and moves with the valence-band top from r²SCAN to HSE06.", "At a charge of −1, it has 6 O at 1.97 to 2.04 Å, where Zr had 6 O at 2.09 to 2.13 Å. At a charge of +1, it has 6 O at 1.82 to 2.04 Å, where Zr had 6 O at 2.09 to 2.13 Å, and lies 0.3 Å off the site, and one O atom has moved 0.8 Å off its site, and two O have formed a bond of 1.54 Å. At a charge of 0 the defect has the localised hole. It is shared by two O, which close from 2.84 to 2.49 Å and hold 55% and 32% of its orbital.", "At a charge of 0 the defect can capture an electron from the conduction-band bottom, which frees 3.52 eV. The atoms then move, by 2.9 amu^½ Å in mass-weighted distance, and give 1.12 eV to phonons, so the emission peaks at 2.40 eV. Of that relaxation, 0.33 eV is the correction for the cell's size, mostly for the ions' polarisation beyond it. The motion and its forces are only those within the cell. By the forces that set off that motion, the phonons' mean energy is 52 meV, and so the Huang–Rhys factor is 21. That makes the band 0.57 eV wide at half its height in the cold, and 0.65 eV at 300 K. The two states' parabolas cross 1.3 eV up, which is the classical barrier to capture without light. Any error in HSE06's gap passes into these energies. Stiff modes rule the phonons' mean energy, so the Huang–Rhys factor is a lower bound. In our tests in GaN, this method's emission peaks were 0.15 to 0.9 eV too low.", "The spin isn't settled, since with two unpaired electrons the charge of +1 lies only about 0.09 eV higher than with none.", "These further numbers aren't settled. A state at a charge of +2 isn't counted, since this method can't put a further, loosely held hole on the same footing as the trapped first one. If it is counted, then by r²SCAN's own states, at +3, +2, +1, 0 and −1, without the trapped one, (+2/+1) lies 0.70 eV above the valence-band top.", "By this method a hole also traps itself in the perfect crystal, by 0.53 eV, so no more than the rest of its depth binds it to the defect.", "These numbers aren't settled, and are only for information. Counted from the valence-band top, the runs put the level (+1/0) at 0.74 eV.", "O₂ is taken as no richer than at 1000 K and 1 bar, and all else is at 0 K. With the Fermi level less than 2.09 eV below the conduction-band bottom its energy is below zero, so it would form until it had pushed the Fermi level back.", "The charge 0 is stable by only 0.21 eV, which is within this method's error, so it may not be stable at all. Each charge's spin was chosen at a k-point that splits degenerate levels, and in PBEsol unless another came close there, so a higher one may be the true one. This Al has no valence electron left to give once the defect's charge is −1, so at +1 the further holes are on the host's atoms. Only the nearest neighbours are listed, so longer bonds may be left out. HSE06 often makes so wide a gap too narrow, by a few tenths of an eV or, in the widest, by over 2 eV, so levels may lie further from one edge or both than is given, and one just inside the true gap may be missed. The edges' error also passes into the formation energies of charged states, and of those with a shallow or localised carrier."]}, "run_times": {"this_property": ["Our DFT code, r²SCAN single point (12 atoms, 64 k-points): 7 s on 4 vCPUs (Intel Xeon 6975P-C).", "Our DFT code, HSE06 single point with band energies (12 atoms, 25 k-points, bands at 5 k-points): 49 s on 16 vCPUs (AMD EPYC).", "Our DFT code, r²SCAN single point with band energies (12 atoms, 147 k-points, bands at 4 k-points): 11 s on 4 vCPUs (AMD EPYC).", "Our DFT code, r²SCAN DFPT Γ-point phonons, permittivity and Born charges with their ground state (12 atoms, 64 k-points, further k-points of its own for the field's response): 58 s on 4 vCPUs (AMD EPYC).", "pydefect, finite-size charge corrections, 26 runs: 2 to 5 s each on 4 vCPUs, summing to 79 s.", "Its runs, timed or not, include those on the perfect crystal, and any on an element, but not those behind its hull of competing phases."]}}